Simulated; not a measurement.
{"formula": "SiO2", "space_group": "R-3", "property": "Seebeck coefficient against doping and temperature", "of": {"carriers": "holes"}, "method": {"name": "Boltzmann equation at a constant relaxation time, on HSE06's bands with spin–orbit coupling, as our own script fitted them to its levels and r²SCAN's", "program": "The DFT code and BoltzTraP2 26.3.1", "known_error": "In our only tests with gaps over 1 eV in r²SCAN, on three oxides and TiCoSb, whose gaps reach 2.2 eV, it fell short of all 14 measured coefficients, typically by a third."}, "notes": ["BoltzTraP2 interpolated the bands from 56 k-points that symmetry leaves distinct, and misses further points near the edges by about 1 meV.", "Each mass is that of one parabolic band with as many holes and the same conductivity or Seebeck coefficient.", "The values without an axis are for grains of all orientations side by side.", "While one sign of carrier conducts, the coefficient depends on how the relaxation time changes with energy, and not on its length. The second set of values has scattering in proportion to the density of states, which in doped crystals missed measurements by more, nearly always falling short, and sometimes had the wrong sign.", "Doping only moves the Fermi level in the static crystal's bands, which is crude at 10²¹ per cm³. Phonon drag and polarons are left out, and whether the crystal can be so doped or so heated isn't calculated.", "The remaining notes are on the crystal's structure and ground state.", "The gap in r²SCAN is typically 20 to 30% too narrow, by our tests."], "caution": "Some of these results are doubtful; see the notes after them.", "structure": {"cell": {"a": 12.51, "c": 7.118}, "sites": [["Si", "18f", 0.0186, 0.2512, 0.036], ["O", "18f", 0.022, 0.7268, 0.7597], ["O", "18f", 0.0946, 0.8673, 0.0637]], "relaxed_in": "r²SCAN", "starting_structure": "a calculated one from the Materials Project"}, "values": {"net_doping_per_cm3": [1e+18, 1e+19, 1e+20, 1e+21], "seebeck_coefficient_microvolt_per_K": {"300 K": [755, 556, 358, 158], "600 K": [794, 596, 397, 196], "900 K": [824, 626, 427, 228]}, "seebeck_coefficient_with_scattering_by_density_of_states_microvolt_per_K": {"300 K": [738, 540, 345, 170], "600 K": [802, 603, 405, 206], "900 K": [824, 626, 427, 227]}, "seebeck_coefficient_by_axis_microvolt_per_K": {"a": {"300 K": [746, 548, 349, 149], "600 K": [788, 590, 391, 190], "900 K": [821, 622, 424, 226]}, "c": {"300 K": [785, 586, 388, 184], "600 K": [811, 612, 414, 210], "900 K": [833, 634, 436, 235]}}, "conductivity_over_relaxation_time_1e18_per_ohm_m_s": {"300 K": [0.0034, 0.034, 0.34, 3.1], "600 K": [0.0026, 0.026, 0.26, 2.4], "900 K": [0.0022, 0.022, 0.22, 2.0]}, "conductivity_over_relaxation_time_by_axis_1e18_per_ohm_m_s": {"a": {"300 K": [0.004, 0.039, 0.39, 3.5], "600 K": [0.0028, 0.028, 0.28, 2.6], "900 K": [0.0023, 0.023, 0.23, 2.1]}, "c": {"300 K": [0.0024, 0.024, 0.24, 2.4], "600 K": [0.0022, 0.022, 0.22, 2.2], "900 K": [0.0019, 0.019, 0.19, 1.9]}}, "fermi_level_below_the_valence_band_top_eV": {"300 K": [-0.17, -0.11, -0.05, 0.02], "600 K": [-0.39, -0.27, -0.15, -0.02], "900 K": [-0.62, -0.44, -0.26, -0.07]}, "conductivity_mass_in_electron_masses": {"300 K": [8.2, 8.2, 8.3, 9.0], "600 K": [11, 11, 11, 12], "900 K": [13, 13, 13, 14]}, "seebeck_mass_in_electron_masses": {"300 K": [7.6, 7.6, 7.5, 6.6], "600 K": [5.1, 5.1, 5.1, 4.6], "900 K": [4.3, 4.3, 4.3, 4.1]}, "highest_power_factor_over_relaxation_time_1e10_W_per_m_K2_s": {"300 K": 8.1, "600 K": 9.4, "900 K": 11}, "doping_at_that_power_factor_per_cm3": {"300 K": 7e+20, "600 K": 1e+21, "900 K": 1e+21}, "seebeck_coefficient_at_that_power_factor_microvolt_per_K": {"300 K": 185, "600 K": 196, "900 K": 228}, "gap_of_these_bands_eV": 7.44}, "ground_state": {"method": "r²SCAN", "program": "dft", "energy_above_hull_meV_per_atom": 16, "magnetic_order": "none"}, "notes_on_the_results": {"notes": ["The holes are so heavy that they may hop rather than move in bands, which the calculation assumes.", "The bands are r²SCAN's, corrected by a fit to HSE06's own levels at 36 k-points. Near the edges the fit misses a point that is left out of it by about 1 meV, on average.", "The bands have a gap of 7.44 eV, against a gap of 6.44 eV in r²SCAN with spin–orbit coupling.", "Within 0.3 eV of their top, the valence bands have maxima at the zone-boundary point k = (0, 1, 0.5) (one valley), at the zone-boundary point k = (0.5, 0.5, 0) (3 valleys, 0.17 eV lower) and at the zone-boundary point k = (0, 1, 0.5) (one valley, 0.24 eV lower). Here k is in the reciprocal axes of the conventional cell. Valleys with a barrier of under 15 meV between them count as one.", "The highest power factor is sought among the dopings of 10¹⁷ to 10²¹ per cm³ that give the coefficient the carriers' own sign, and leave the Fermi level within 0.5 eV of the gap. At 600 and 900 K it is still rising at one of those limits.", "The remaining notes are on the crystal's structure and ground state.", "The crystal lies 16 meV per atom above another structure of this formula, a measured one (COD 9005017) in space group P3_221."]}, "run_times": {"this_property": ["r²SCAN+SOC single point with band energies, 3 runs (18 atoms, 28 k-points): from 22 s (bands at 28 k-points) to 47 s (bands at 68 k-points) on 16 vCPUs (Intel Xeon), summing to 1.7 min.", "Gaussian-process model of a hybrid's correction to the bands, 3 runs: 1 to 2 s each on 4 vCPUs (AMD EPYC), summing to 4 s.", "HSE06+SOC single point with band energies, 2 runs (18 atoms, 3×3×3 k-mesh, light settings): 85 s (bands at 12 k-points) and 5.6 min (bands at 18 k-points) on 16 vCPUs.", "BoltzTraP2, band interpolation and Boltzmann transport (18 atoms, 10 bands, 56 irreducible k-points): 3 s on 4 vCPUs (AMD EPYC).", "BoltzTraP2, band interpolation and search for valleys (18 atoms, 10 bands, 56 irreducible k-points): 2 s on 4 vCPUs (AMD EPYC).", "Together these used 2.3 vCPU-hours."]}}